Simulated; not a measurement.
{"formula": "Ba3Ga2Ge4O14", "space_group": "P321", "property": "piezoelectric response", "method": {"name": "r²SCAN, from the Berry phases and stresses of strained cells, the Born charges and the vibrations at Γ, at 0 K", "program": "dft", "known_error": "In our tests of r²SCAN on three crystals like wurtzite, d₃₃ was 2 to 20% from the measured one, and a soft crystal's coefficients, or those whose electrons' and atoms' parts largely cancel, can be much further off."}, "notes": ["The coefficients are the independent ones of one domain, in Voigt's notation, with x along a and y in the plane of a and b. e is for a held strain, and d for a free crystal. Both change sign in the inverted crystal.", "The remaining notes are on the crystal's structure and ground state.", "The gap in r²SCAN is typically 20 to 30% too narrow, by our tests."], "values": {"largest_longitudinal_e_C_per_m2": 0.38, "largest_longitudinal_d_pC_per_N": 4.1, "largest_shear_d_pC_per_N": 8.4, "size_of_hydrostatic_d_pC_per_N": 0.0, "largest_longitudinal_g_mV_m_per_N": 43.4, "largest_thickness_coupling_k2_percent": 0.9, "largest_shear_thickness_coupling_k2_percent": 3.2, "largest_clamped_film_e31f_C_per_m2": 0.55, "largest_harvesting_figure_GPa": 3.3, "e_C_per_m2": {"e11": -0.38, "e14": -0.03}, "d_pC_per_N": {"d11": -4.1, "d14": -1.9}, "elastic_constants_GPa": {"C11": 175, "C12": 79.0, "C13": 78.4, "C33": 177, "C44": 62.3, "C14": -10.9}}, "structure": {"cell": {"a": 8.617, "c": 5.009}, "sites": [["Ba", "3e", 0.4278, 0, 0], ["Ga", "2d", "1/3", "2/3", 0.5015], ["Ge", "1a", 0, 0, 0], ["Ge", "3f", 0.7559, 0, 0.5], ["O", "2d", "1/3", "2/3", 0.8537], ["O", "6g", 0.0975, 0.2042, 0.7706], ["O", "6g", 0.1649, 0.7177, 0.3532]], "relaxed_in": "r²SCAN", "starting_structure": "a calculated one from the Open Quantum Materials Database"}, "ground_state": {"method": "r²SCAN", "program": "dft", "energy_above_hull_meV_per_atom": 14, "magnetic_order": "none"}, "notes_on_the_results": {"notes": ["The longitudinal e is largest in size along a, at −0.38 C/m². Of that, +0.10 comes from the electrons with the atoms held, and −0.48 from the atoms' shifts, to which the vibration at 116 cm⁻¹ (48% Ba, 22% Ge and 21% O, by kinetic energy) gives −0.28.", "A plate's most nearly longitudinal thickness vibration has a coupling k² of up to 0.9%, with the plate's normal along a. Along it, the static permittivity with the cell held is 10.4, and the stiffness against stretching is 175 GPa. A shear thickness vibration's k² is up to 3.2%, with the normal along (x, y, z) = (0.00, 0.99, 0.13). Its motion is along (x, y, z) = (1.00, 0.00, 0.00), with an e of 0.37 C/m² in size and a stiffness at zero field of 45.4 GPa. The static permittivity along that normal is 10.4.", "In a film that its substrate holds in the plane, the transverse coefficient e₃₁,f, which is the charge on its faces for a stretch in the plane, is up to 0.55 C/m² in size, with the film's normal along a. With that normal, e₃₁,f is +0.55 C/m² for a stretch along (x, y, z) = (0.00, 0.99, −0.13), against +0.16 for one across that. Of the +0.55, −0.16 comes from the electrons with the atoms held, and +0.71 from the atoms' shifts, to which the vibration at 116 cm⁻¹ (48% Ba, 22% Ge and 21% O, by kinetic energy) gives +0.40. The harvesting figure e₃₁,f²/ε is up to 3.3 GPa, with the normal along a, where the film's relative permittivity is 10.5.", "In size, the largest longitudinal d is 4.1 pC/N, along a. The largest voltage coefficient g of a plate with electrodes on its faces, which is d over the free crystal's permittivity, both along its normal, is 43.4 mV m/N, along a. The largest shear coefficient of any cut is 8.4 pC/N in size, with the field along (x, y, z) = (0.00, 0.99, 0.11), and the shear in a plane that contains the field. The crystal isn't polar, so an equal pressure on all sides gives no polarisation."]}, "run_times": {"this_property": ["r²SCAN DFPT Γ-point phonons, permittivity and Born charges with their ground state (23 atoms, 36 k-points, further k-points of its own for the field's response): 90 s on 16 vCPUs (Intel Xeon).", "r²SCAN single point with Berry-phase polarisation, 5 runs (23 atoms, 45 k-points): 30 to 42 s each on 4 vCPUs (Intel Xeon), summing to 3.1 min.", "Together these used 37 vCPU-minutes."]}}